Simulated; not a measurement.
{"formula": "VRhPd", "space_group": "Cmcm", "property": "magnetic ordering temperature, exchange couplings and magnons", "method": {"name": "r²SCAN linear response, with a classical Monte Carlo", "program": "The DFT code and UppASD 6.0.2"}, "notes": ["The spins are turned slightly, with all the electrons free to relax, and the energy is mapped on E = −Σ J e·e over pairs of unit vectors, so a positive J favours parallel spins.", "The model leaves out anisotropy, which can hold a collinear order against a small gain.", "The Curie–Weiss temperature is much rougher than an ordering temperature, and can have the wrong sign where couplings compete.", "A coupling's neighbours are the number of such pairs that an atom of its first site has, on average.", "The remaining notes are on the crystal's structure and ground state.", "r²SCAN can give a metal moments that are too large, or that the real one lacks, and can choose the wrong order."], "caution": "Some of these results are doubtful; see the notes after them.", "values": {"neel_temperature_K": null, "mean_field_temperature_K": null, "curie_weiss_temperature_K": 62, "model_keeps_the_order": false, "magnon_bandwidth_meV": null, "mean_spins_with_what_they_induce_μB": {"V": 0.75}, "chief_couplings": [{"pair": "V–V", "distance_Å": 2.78, "neighbours": 2, "spins": "parallel", "J_meV": 10.3}, {"pair": "V–V", "distance_Å": 3.59, "neighbours": 2, "spins": "parallel", "J_meV": -3.4}, {"pair": "V–V", "distance_Å": 4.33, "neighbours": 2, "spins": "parallel", "J_meV": -3.7}, {"pair": "V–V", "distance_Å": 4.54, "neighbours": 4, "spins": "parallel", "J_meV": 0.7}, {"pair": "V–V", "distance_Å": 4.8, "neighbours": 4, "spins": "opposed", "J_meV": -1.8}, {"pair": "V–V", "distance_Å": 5.15, "neighbours": 4, "spins": "parallel", "J_meV": 4.3}, {"pair": "V–V", "distance_Å": 8.34, "neighbours": 2, "spins": "parallel", "J_meV": -1.4}, {"pair": "V–V", "distance_Å": 8.34, "neighbours": 4, "spins": "opposed", "J_meV": 0.0}]}, "structure": {"cell": {"a": 2.783, "b": 13.829, "c": 4.331}, "sites": [["V", "4c", 0, 0.1034, 0.25], ["Rh", "4c", 0, 0.443, 0.25], ["Pd", "4c", 0, 0.7715, 0.25]], "relaxed_in": "r²SCAN", "starting_structure": "a calculated one from the Alexandria database"}, "ground_state": {"method": "r²SCAN", "program": "dft", "energy_above_hull_meV_per_atom": 34, "magnetic_order": "antiferromagnetic"}, "notes_on_the_results": {"notes": ["In this calculation it is a metal.", "All of one atom's couplings add up to: V +33.9 meV. In such a sum each counts as positive where it favours this order. The model fades them out between 12 and 24 Å, and each sum is of the faded ones, though the chief couplings are given whole. In the model, parallel spins lie 9.0 meV per spin above this order, with the structure held.", "Cooled in UppASD, the model ends in a spiral or canted state, 0.68 meV per spin below this order. That gain is 3.9% of the cooled state's energy. In that state the V–V pairs at 3.59 Å that are parallel in this order have a mean cosine of −1.00, and the V–V pairs at 4.54 Å that are parallel in this order have a mean cosine of −0.81.", "In a classical Monte Carlo (UppASD) the cooled state orders at 81 K, against 136 K in mean field. Since that state isn't the collinear order that was calculated, neither of its temperatures is given as a value. Couplings from small turns may not hold so far from the calculated order, so they suggest only that turning some spins would lower it. Moments this small change their size as they turn, which the model leaves out, so the temperatures may be wrong by a factor of two or more.", "The response is on a k-mesh of 648 points, with a smearing of 0.1 eV.", "A metal's distant couplings converge slowly. In our test on 142 metals of up to 16 atoms, by the force theorem, a k-mesh 1.5 times as fine, with the couplings faded out by 36 Å, changed the mean-field temperature by a median 1%. It changed those stiffnesses and magnon speeds that we would give as values by a median 3%, and one in ten by over 14%, and it reversed the order's stability against small turns in 9 of the metals."]}, "run_times": {"this_property": ["r²SCAN single point (12 atoms, 80 k-points, spin-polarised, light settings): 12 s on 4 vCPUs (AMD EPYC).", "r²SCAN single point with exchange couplings (12 atoms, 648 k-points, spin-polarised): 20 min on 16 vCPUs (Intel Xeon).", "UppASD, classical Heisenberg Monte Carlo temperature scan with the model's ground state (4 spins and 2,796 couplings per cell, supercells of some thousands of spins): 11 min on 4 vCPUs (AMD EPYC).", "Together these used 6.0 vCPU-hours."]}}